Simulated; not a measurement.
{"step": "Pt(CH3)3(Cp)* + O* → Pt(CH3)3* + cyclo[CH(O)CHCHCHCH]*", "abbreviations": {"Cp": "cyclopentadienyl, C5H5"}, "face": "Pt(111)", "about": "Part of a network of reactions for the thermal atomic layer deposition of Pt on itself. The slab was cut from the crystal at rev-vdW-DF2's lattice (a = 3.954 Å), and is 6.8 Å thick, with its lowest 50% of atoms held. In rev-vdW-DF2's tests of this slab with Cl, CO and an adatom, a finer k-mesh than the energies' moved an energy of adsorption by up to 0.02 eV (1.5%), a wider cell (where the site was the same) by 0.03 eV (1.7%), and more held layers by 0.04 eV (2.7%), where the percentages are of those energies' mean size.", "method": "Plane-wave PAW DFT in our DFT code. rev-vdW-DF2 made the structures and vibrations, from starts that learned potentials proposed, and r²SCAN+rVV10, optB88-vdW and RPBE are single points on those structures. optB88-vdW is close kin to rev-vdW-DF2, so their agreement shows little, and RPBE has no dispersion, so it binds large fragments too weakly. A star marks what is adsorbed. Each fragment is alone in its cell on a clean face, where a film that grows is crowded and rough. Energies are electronic, with no zero-point energy unless they say so. The slab is Pt100, with its lowest 50 atoms held, in a cell of 1.69 nm² by 27.5 Å, with a dipole correction. Its k-mesh is 2×2 shifted for structures and 2×2 shifted for energies, which are extrapolated from a Gaussian smearing of 0.2 eV. Each energy had a search for lower electronic states. rev-vdW-DF2's also tested for a magnet, and the other methods have spin only where it found one. Wavenumbers are with the slab held still, so by the reduced mass the stretch of a bond to one of its atoms is too low, by up to about half where that atom is much the lighter. Reactants and products are each at their lowest found, and apart, from runs that aren't among those timed here. For a metal complex that any cycle doses, a whole silane, H2, O2, O3 and N2O, that is only among the forms in which it lands from the gas. Atoms count as bonded within 1.22 times the sum of their covalent radii plus 0.1 Å, and hollows of different stacking aren't told apart.", "search": "The learned potential PET-MAD began 64 scans, and refined the lowest. Another learned potential climbed from 32 copies of the lowest tops. DFT tried 3 of the lowest paths, and a lower one may exist. Moves between sites and conformers are taken to be faster than the step. One calculator jumped between all these structures, which is the likely cause of any warning on its trajectory's energy.", "known_errors": ["Against 15 barriers of small molecules on Ru, Rh, Ir and NiAl, derived from measurements (three are those of functionals that match molecular beams, one of them RPBE), the mean absolute error was 0.41 eV (46% of the mean size) in rev-vdW-DF2, 0.50 (55%) in r²SCAN+rVV10, 0.35 (39%) in optB88-vdW and 0.16 (18%) in RPBE. On average rev-vdW-DF2 put the 7 from the gas 0.56 eV (77%) too low, the 5 splittings on the surface 0.29 eV (31%) too low and the 3 recombinations 0.28 eV (22%) too high. In rev-vdW-DF2, 29 differences between them of over 0.2 eV (0.87 on average) were 58% off, and 86% had the right sign. So rev-vdW-DF2 missed our pass mark (0.2 eV and 25%, with differences under 50% off and 85% right in sign). RPBE met it. Trends between faces are barely tested. No measured case had a halogen, a precursor or a large ligand, or was on Mo or a silicide.", "In all 26 whole reactions that were checked against tabulated enthalpies (of metal halides, carbonyls and RuO₄), all four methods put the way from the gaseous precursor to the film too far uphill, by a mean 1.6 to 1.9 eV a molecule (47% to 57% of the mean size). Their spread doesn't show this error, and how it's shared among the steps is unknown.", "A random 162 steps were searched again on PET-MAD alone, about three times as hard and from another seed. In rev-vdW-DF2 its top was over 0.1 eV lower (about 14% of a typical barrier) in 24, and that much higher in 11. Only 10 of the lower ones were converged saddles that lead to the products, and those were at most 0.5 eV lower.", "As a test of the program alone, VASP made r²SCAN+rVV10 single points on the same structures for 1099 steps of smaller fragments without spin. Its barriers differed from our DFT code's by a mean 0.004 eV (0.6% of their mean size), and by at most 0.03."], "outcome": "On the lowest proposed path DFT couldn't converge this step's saddle, so the barrier is only an estimate, which may be too high or too low. The top is no stationary point: DFT relaxed it with its reacting coordinates held where PET-MAD's path was highest, and with springs on any other bond within the adsorbate that was about to part. Its distances from the slab were held too, as a first relaxation slid away from that point or was otherwise unsound. ", "reaction_energy_eV": {"rev-vdW-DF2": -2.23, "r²SCAN+rVV10": -2.37, "optB88-vdW": -2.21, "RPBE": -1.72, "range": "0.65 eV, 30% of their mean size (0.16 eV without RPBE)", "signs": "agree"}, "in_rev-vdW-DF2": {"apart": {"Pt(CH3)3(Cp)*": "C to 1 Pt (×3)", "O*": "O to 3 Pt", "Pt(CH3)3*": "Pt to 3 Pt", "cyclo[CH(O)CHCHCHCH]*": "O to 1 Pt; C to 1 Pt (×4)"}, "at_the_top": {"bonds_to_the_slab_Å": {"C14–Pt(s)": [2.28], "C16–Pt(s)": [2.23], "C18–Pt(s)": [2.15], "C20–Pt(s)": [2.16], "O24–Pt(s)": [2.05, 2.05, 2.06]}, "own_bonds_Å": {"Pt1–C2": 2.06, "Pt1–C6": 2.05, "Pt1–C10": 2.01, "C14–C16": 1.45, "C16–C18": 1.48, "C18–C20": 1.51, "C14–C22": 1.44, "C20–C22": 1.46}, "bader_charge_e": -0.34, "bader_charges_e": {"Pt1": 0.38, "C2": -0.08, "C6": -0.08, "C10": -0.07, "C14": -0.12, "C16": -0.09, "C18": -0.05, "C20": -0.06, "C22": -0.09, "O24": -0.75}, "work_function_eV": {"clean": 5.94, "with_it": 4.22}, "d_band_centre_of_the_bonded_atoms_when_clean_eV": -2.17, "largest_move_of_a_slab_atom_Å": 0.14, "wavenumbers_cm-1": "43i 6 20 33 45 64 71 91 96 117 129 135 141 147 174 212 312 341 363 377 411 473 501 508 578 603 723 739 753 768 770 796 803 810 816 830 843 868 883 907 930 988 1008 1021 1184 1188 1209 1220 1237 1274 1320 1328 1381 1385 1394 1397 1406 1416 2923 2930 2936 3003 3012 3024 3026 3028 3053 3059 3063 3063 3090 3120", "structure_Å": "Pt1 0.00 0.00 4.78; C2 -1.45 1.39 5.21; H3 -1.21 2.27 4.61; H4 -1.47 1.64 6.28; H5 -2.41 0.95 4.90; C6 1.82 0.59 5.53; H7 2.50 -0.27 5.42; H8 2.16 1.43 4.91; H9 1.71 0.87 6.58; C10 -0.53 -0.98 6.46; H11 -0.55 -0.33 7.34; H12 -1.54 -1.40 6.29; H13 0.19 -1.79 6.60; C14 0.26 0.44 2.22; H15 0.45 1.50 2.38; C16 -1.05 -0.18 2.08; H17 -1.99 0.32 2.31; C18 -0.90 -1.66 2.07; H19 -1.57 -2.26 2.70; C20 0.58 -1.90 2.16; H21 0.95 -2.80 2.66; C22 1.23 -0.61 2.37; H23 2.29 -0.47 2.60; O24 2.53 1.91 1.13; Pt(s) -0.38 0.38 0.03; Pt(s) -1.64 -2.15 0.11; Pt(s) 1.17 -2.20 0.10; Pt(s) 1.05 2.82 0.05; Pt(s) 2.60 0.18 0.02; Pt(s) 4.04 2.79 0.06"}}, "notes": ["Pt(CH3)3(Cp)* is taken as it lands from the gas, with no full bond from its Pt to the slab. A form with one may be much lower, and may be the one in which it lands on another face.", "Whatever has over nine atoms other than H is in a wider cell than the rest. Each energy is taken against its own cell's clean slab."], "run_times": ["a search for a fragment's poses with the learned potential PET-MAD (123 atoms): 1,475 s on 16 vCPUs (Intel Xeon).", "a search for a step's saddles with the learned potential PET-MAD (124 atoms): 4,818 s on 16 vCPUs (AMD EPYC).", "rev-vdW-DF2 search for a saddle and its ends in our DFT code, with the learned potential PET-MAD choosing the steps (124 atoms): 24,397 s on 16 vCPUs (AMD EPYC).", "rev-vdW-DF2 relaxation of a slab in our DFT code (100 atoms): 124 s on 16 vCPUs (Intel Xeon).", "rev-vdW-DF2 single point on a slab in our DFT code, with a search for lower electronic states, 3 runs (100 to 124 atoms): 143 to 1,392 s each on 16 vCPUs (AMD EPYC, Intel Xeon).", "r²SCAN+rVV10 single point on a slab in our DFT code, with a search for lower electronic states, 2 runs (100 to 124 atoms): 298 to 306 s each on 16 vCPUs (AMD EPYC).", "optB88-vdW single point on a slab in our DFT code, with a search for lower electronic states, 2 runs (100 to 124 atoms): 60 to 150 s each on 16 vCPUs (AMD EPYC, Intel Xeon).", "RPBE single point on a slab in our DFT code, with a search for lower electronic states, 2 runs (100 to 124 atoms): 103 to 179 s each on 16 vCPUs (AMD EPYC, Intel Xeon).", "searches for saddles and their ends with a learned potential, and not DFT (124 atoms): 19 s on one shared H100.", "rev-vdW-DF2 relaxation of a held top in our DFT code, with the learned potential PET-MAD choosing the steps (124 atoms): 363 s on 16 vCPUs (AMD EPYC).", "rev-vdW-DF2 force constants of an adsorbate by finite differences in our DFT code, 4 runs (124 atoms): 1,440 to 5,099 s each on 16 vCPUs (AMD EPYC, Intel Xeon)."]}